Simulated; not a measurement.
{"formula": "K2PuSnBr8", "space_group": "P2/m", "property": "electric field gradients and quadrupole couplings", "method": {"name": "r²SCAN+U (U = 1 eV on Pu)", "program": "dft", "known_error": "In our tests on 74 crystals, none a known magnet or with a U, 83 quadrupole couplings lay typically 10% from the measured ones, but small ones can be far off, and in four salts with nearly degenerate d orbitals Fe's Mössbauer splittings were mostly 1.6 to 3 times too large."}, "notes": ["The gradients are for atoms at rest. Vzz is the tensor's principal value of largest size. A coupling is the size of eQVzz/h, for the isotope's tabulated quadrupole moment Q (Stone, IAEA, INDC(NDS)-0833, 2021). A site's number counts its element's sites in the structure's order.", "Spin–orbit coupling is left out, which can move the gradients at and beside Pu and Sn. In our tests it moved some heavy elements' by next to nothing, and Bi's in Bi₂Se₃ by over half.", "The gradients are those of the magnetic state, whose order, uneven filling of the orbitals or slight distortion can give a site a gradient or an asymmetry that the structure's symmetry forbids. Where it makes a site's atoms differ, the largest is given. An NQR line leaves out the hyperfine field of that order, which would split it.", "The remaining notes are on the crystal's structure and ground state.", "r²SCAN+U can choose the wrong magnetic order, or give one to a crystal that really has none."], "caution": "Some of these results are doubtful; see the notes after them.", "structure": {"cell": {"a": 7.011, "b": 8.834, "c": 7.335, "beta": 92.62}, "sites": [["K", "2i", 0, 0.2536, 0], ["Pu", "1g", 0.5, 0, 0.5], ["Sn", "1h", 0.5, 0.5, 0.5], ["Br", "2m", 0.2757, 0, 0.1714], ["Br", "2n", 0.2922, 0.5, 0.18], ["Br", "4o", 0.2735, 0.2567, 0.6294]], "relaxed_in": "r²SCAN+U (U = 1 eV on Pu)", "starting_structure": "a calculated one from the Alexandria database"}, "values": {"sites": {"K": {"Vzz_1e21_V_per_m2": -1.34, "asymmetry": 0.78, "isotope": "39K", "quadrupole_coupling_size_MHz": 1.95, "highest_NQR_line_MHz": 1.07}, "Pu": {"Vzz_1e21_V_per_m2": null}, "Sn": {"Vzz_1e21_V_per_m2": -10.3, "asymmetry": 0.22}, "Br1": {"Vzz_1e21_V_per_m2": 11.2, "asymmetry": 0.0, "Vzz_axis": "towards a neighbouring Pu", "isotope": "79Br", "quadrupole_coupling_size_MHz": 83.9, "highest_NQR_line_MHz": 41.9}, "Br2": {"Vzz_1e21_V_per_m2": 37.0, "asymmetry": 0.02, "Vzz_axis": "towards a neighbouring Sn", "isotope": "79Br", "quadrupole_coupling_size_MHz": 276, "highest_NQR_line_MHz": 138}, "Br3": {"Vzz_1e21_V_per_m2": 20.8, "asymmetry": 0.94, "Vzz_axis": "towards a neighbouring Sn", "isotope": "79Br", "quadrupole_coupling_size_MHz": 155, "highest_NQR_line_MHz": 88.3}}}, "ground_state": {"method": "r²SCAN+U", "program": "dft", "energy_above_hull_meV_per_atom": 97, "magnetic_order": "antiferromagnetic", "kind_of_order_is_decided_in_this_method": false}, "notes_on_the_results": {"notes": ["In 10²¹ V/m², Vzz comes out as +32.3 (asymmetry 0.93) at Pu. That isn't given as a value, since the f shell may be partly filled, and this calculation can't be relied on for which of its orbitals are filled.", "By Löwdin's projections, Br1's p orbital along the axis of Vzz holds 1.77 electrons, and the two across it 1.87 each on average; Br2's p orbital along the axis of Vzz holds 1.60 electrons, and the two across it 1.95 each on average; Br3's p orbital along the axis of Vzz holds 1.66 electrons, and the two across it 1.86 each on average. These counts move charge from anions to cations, so they compare only between sites with like neighbours, and to about 0.03 electron. In our tests such counts followed large changes of a gradient, but not always those of about 10%.", "Where the asymmetry is near 1, Vzz's sign and axis say little.", "The remaining notes are on the crystal's structure and ground state.", "The ground state's moments on plutonium are the spins alone, without the orbital moments that spin–orbit coupling brings. The real moments on plutonium, and their order, may be quite different, or they may vanish.", "The magnetic order is undecided, since the lowest states are too close to rank with confidence.", "The electrons with a U may settle in several states, and this is the lowest that a search found in this cell."]}, "run_times": {"this_property": ["r²SCAN+U single point with electric field gradients, 2 runs (24 atoms, spin-polarised): 3.1 min (108 k-points) and 9.9 min (210 k-points) on 16 vCPUs (Intel Xeon).", "r²SCAN+U single point (24 atoms, 108 k-points, spin-polarised): 94 s on 16 vCPUs (AMD EPYC).", "Together these used 3.9 vCPU-hours."]}}